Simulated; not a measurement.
{"series": "Capture at the levels of Al_Zr–Ga_Hf in Hf₀.₅Zr₀.₅O₂ in hafnia's polar orthorhombic form, with Hf and Zr in alternate (001) planes", "what_changes": "the charge", "about": "These values are gathered from the members' own records, and the series may have further members that aren't given here. A pair of members is compared in the methods that have both. The methods disagree on it if two put it in opposite orders, each by more than any stated margin, and it's otherwise too close to tell if one is within that margin. Signs are counted likewise. A percentage is null where the mean size is within the margin. Agreement between methods doesn't show that they're right.", "quantities": [{"quantity": "the level above the valence band, in eV", "methods_and_checks": ["DFT, in supercells of 120 to 224 sites, with the screened hybrid HSE06, r²SCAN with 1/ε∞ of exact exchange (DD-r²SCAN), the middle-range hybrid HISS and plain r²SCAN. Each has its own band edges and its own curves, along the line between the two charges' minima. A small v is a vacancy. HSE06's levels passed their lab check, missing 55 measured ones, mostly in Si, Ge and GaN, by 0.13 eV on average (10% of the gap), while HISS's and r²SCAN's failed it. HSE06's differences within a host missed by 0.14 eV, nearly their own mean size, its only three in oxides were about 0.4 eV too shallow, and no gate oxide or silicon nitride was checked."], "members": [{"member": "(+1/0)", "HSE06": 0.83, "DD-r²SCAN": 1.26, "HISS": 1.38, "r²SCAN": 0.19}, {"member": "(0/-1)", "note": "-1 is never the stable charge. Its own record has further notes.", "DD-r²SCAN": 1.72, "HISS": 2.12, "r²SCAN": 0.59}, {"member": "(-1/-2)", "note": "-1 is never the stable charge.", "HSE06": 1.12, "DD-r²SCAN": 1.55, "HISS": 1.69}]}, {"quantity": "the mean of the two charges' relaxation energies, in eV", "methods_and_checks": ["DFT, in supercells of 120 to 224 sites, with the screened hybrid HSE06, r²SCAN with 1/ε∞ of exact exchange (DD-r²SCAN), the middle-range hybrid HISS and plain r²SCAN. Each has its own band edges and its own curves, along the line between the two charges' minima. A small v is a vacancy. These missed their lab check: 20 in HSE06, mostly in GaN, were too large by 0.17 eV on average (53% of their mean), as an offset and not a factor, though changes within a host were good to 28%."], "members": [{"member": "(+1/0)", "note": "HSE06's, DD-r²SCAN's and r²SCAN's rest on an extended curve.", "HSE06": 1.38, "DD-r²SCAN": 1.49, "HISS": 1.61, "r²SCAN": 1.11}, {"member": "(0/-1)", "note": "-1 is never the stable charge. Its own record has further notes. HSE06's, DD-r²SCAN's, HISS's and r²SCAN's rest on an extended curve. In r²SCAN the relaxation energy of Al_Zr–Ga_Hf(0) is from a calculated point that the curves leave out, where the carrier has partly spread.", "HSE06": 3.62, "DD-r²SCAN": 3.66, "HISS": 4.32}, {"member": "(-1/-2)", "note": "-1 is never the stable charge. HSE06's, DD-r²SCAN's and r²SCAN's rest on an extended curve.", "HSE06": 1.55, "DD-r²SCAN": 1.66, "HISS": 1.81, "r²SCAN": 1.26}]}, {"quantity": "the classical barrier to capturing an electron, in eV, where the level is in the gap and the curves give one under 2.5", "methods_and_checks": ["DFT, in supercells of 120 to 224 sites, with the screened hybrid HSE06, r²SCAN with 1/ε∞ of exact exchange (DD-r²SCAN), the middle-range hybrid HISS and plain r²SCAN. Each has its own band edges and its own curves, along the line between the two charges' minima. A small v is a vacancy. These missed their lab check: half of 16 in HSE06 were 0.12 to 2.3 eV where the measured activation energy is under 0.09, so a high one doesn't show that the real capture is slow."], "members": [{"member": "(+1/0)", "note": "HSE06's is over 2.5."}, {"member": "(0/-1)", "note": "-1 is never the stable charge. Its own record has further notes. HSE06's, DD-r²SCAN's, HISS's and r²SCAN's rest on an extended curve.", "HSE06": 0.02, "DD-r²SCAN": 0.0, "HISS": 0.03, "r²SCAN": 0.0}, {"member": "(-1/-2)", "note": "-1 is never the stable charge. HSE06's is over 2.5."}]}, {"quantity": "the classical barrier to capturing a hole, in eV, where the level is in the gap and the curves give one under 2.5", "methods_and_checks": ["DFT, in supercells of 120 to 224 sites, with the screened hybrid HSE06, r²SCAN with 1/ε∞ of exact exchange (DD-r²SCAN), the middle-range hybrid HISS and plain r²SCAN. Each has its own band edges and its own curves, along the line between the two charges' minima. A small v is a vacancy. These missed their lab check: half of 16 in HSE06 were 0.12 to 2.3 eV where the measured activation energy is under 0.09, so a high one doesn't show that the real capture is slow."], "members": [{"member": "(+1/0)", "note": "HSE06's, DD-r²SCAN's, HISS's and r²SCAN's rest on an extended curve.", "HSE06": 0.04, "DD-r²SCAN": 0.0, "HISS": 0.01}, {"member": "(0/-1)", "note": "-1 is never the stable charge. Its own record has further notes."}, {"member": "(-1/-2)", "note": "-1 is never the stable charge. HSE06's, DD-r²SCAN's and r²SCAN's rest on an extended curve.", "HSE06": 0.02, "DD-r²SCAN": 0.0, "HISS": 0.0}]}]}